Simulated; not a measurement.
{"series": "A free film of a compound in the phase monoclinic (P2₁/c) with (011) faces, 7 layers of cations thick, at its crystal's own lattice, bare", "what_changes": "the compound", "about": "These values are gathered from the members' own records, and the series may have further members that aren't given here. A pair of members is compared in the methods that have both. The methods disagree on it if two put it in opposite orders, each by more than any stated margin, and it's otherwise too close to tell if one is within that margin. Signs are counted likewise. A percentage is null where the mean size is within the margin. Agreement between methods doesn't show that they're right.", "quantities": [{"quantity": "the mean surface energy of its two faces, in J/m²", "methods_and_checks": ["Single points, in VASP unless another code is named, on r²SCAN+rVV10 structures that the learned potential PET-MAD searched, at 0 K with static nuclei. One-shot HSE06 is HSE06's energy and levels on r²SCAN+rVV10's orbitals, without self-consistency. r²SCAN+rVV10's bare surface energies, as means over Wulff shapes, against 17 measured on oxides, nearly all by calorimetry on powders: 28% off on average (our mark is 25%), and 7 are too large in size; the changes between them are 79% off (mark 50%), and 37 of 49 go the right way. This missed our marks. The measurements disagree too: monoclinic ZrO2 has 3.45 J/m² by its heat of solution (Radha et al., 2009), and 1.93 by that of adsorbing water (Drazin and Castro, 2015). r²SCAN+rVV10's shifts of the outer atoms, against 18 from diffraction on TiO2, Al2O3, MgO and ZnO: 64% off on average (our mark is 40%), and 12 are too large in size; 16 of 18 have the right sign. This missed our marks. A search with twice the effort, from another seed, found a lower form, by over 0.02 J/m², in 0 of 40 bare films that keep their phase. The largest gain was 0.00 J/m², or 0% of their mean surface energy. The records give the forms so found, but a film with no such start may have missed as much."], "members": [{"member": "HfO2", "note": "Its cut leaves two unlike faces.", "r²SCAN+rVV10": 2.152, "r²SCAN": 1.908, "PBEsol": 1.791, "LDA": 2.029, "one-shot HSE06": 1.765, "HSE06": 1.759}, {"member": "ZrO2", "note": "Its cut leaves two unlike faces.", "r²SCAN+rVV10": 1.95, "r²SCAN": 1.726, "PBEsol": 1.636, "LDA": 1.872, "one-shot HSE06": 1.625, "HSE06": 1.624}, {"member": "Hf0.5Zr0.5O2", "note": "Its cut leaves two unlike faces.", "r²SCAN+rVV10": 2.034, "r²SCAN": 1.8, "PBEsol": 1.7, "LDA": 1.936, "one-shot HSE06": 1.681, "HSE06": 1.677, "PBEsol in Quantum ESPRESSO": 1.702}], "agreement": {"margin": 0.02, "all methods": {"on_each_member's_sign": {"agree": 3, "disagree": 0}, "on_each_pair's_order": {"agree": 3, "disagree": 0}}, "r²SCAN against r²SCAN+rVV10": {"on_each_member's_sign": {"agree": 3, "disagree": 0}, "on_each_pair's_order": {"agree": 3, "disagree": 0}, "mean_difference": -0.234, "mean_absolute_difference_as_percent_of_the_mean_size": 11.4, "mean_absolute_difference_in_changes_between_members_as_percent_of_their_mean_size": 9.9}, "PBEsol against r²SCAN+rVV10": {"on_each_member's_sign": {"agree": 3, "disagree": 0}, "on_each_pair's_order": {"agree": 3, "disagree": 0}, "mean_difference": -0.336, "mean_absolute_difference_as_percent_of_the_mean_size": 16.4, "mean_absolute_difference_in_changes_between_members_as_percent_of_their_mean_size": 23.3}, "LDA against r²SCAN+rVV10": {"on_each_member's_sign": {"agree": 3, "disagree": 0}, "on_each_pair's_order": {"agree": 3, "disagree": 0}, "mean_difference": -0.0997, "mean_absolute_difference_as_percent_of_the_mean_size": 4.9, "mean_absolute_difference_in_changes_between_members_as_percent_of_their_mean_size": 22.3}, "one-shot HSE06 against r²SCAN+rVV10": {"on_each_member's_sign": {"agree": 3, "disagree": 0}, "on_each_pair's_order": {"agree": 3, "disagree": 0}, "mean_difference": -0.355, "mean_absolute_difference_as_percent_of_the_mean_size": 17.4, "mean_absolute_difference_in_changes_between_members_as_percent_of_their_mean_size": 30.7}, "HSE06 against r²SCAN+rVV10": {"on_each_member's_sign": {"agree": 3, "disagree": 0}, "on_each_pair's_order": {"agree": 3, "disagree": 0}, "mean_difference": -0.359, "mean_absolute_difference_as_percent_of_the_mean_size": 17.5, "mean_absolute_difference_in_changes_between_members_as_percent_of_their_mean_size": 33.2}}}, {"quantity": "the film's energy over the compound's usual crystal, in meV per cation", "methods_and_checks": ["Single points, in VASP unless another code is named, on r²SCAN+rVV10 structures that the learned potential PET-MAD searched, at 0 K with static nuclei. One-shot HSE06 is HSE06's energy and levels on r²SCAN+rVV10's orbitals, without self-consistency. r²SCAN+rVV10's bare surface energies, as means over Wulff shapes, against 17 measured on oxides, nearly all by calorimetry on powders: 28% off on average (our mark is 25%), and 7 are too large in size; the changes between them are 79% off (mark 50%), and 37 of 49 go the right way. This missed our marks. The measurements disagree too: monoclinic ZrO2 has 3.45 J/m² by its heat of solution (Radha et al., 2009), and 1.93 by that of adsorbing water (Drazin and Castro, 2015). r²SCAN+rVV10's shifts of the outer atoms, against 18 from diffraction on TiO2, Al2O3, MgO and ZnO: 64% off on average (our mark is 40%), and 12 are too large in size; 16 of 18 have the right sign. This missed our marks. A search with twice the effort, from another seed, found a lower form, by over 0.02 J/m², in 0 of 40 bare films that keep their phase. The largest gain was 0.00 J/m², or 0% of their mean surface energy. The records give the forms so found, but a film with no such start may have missed as much."], "members": [{"member": "HfO2", "note": "Its cut leaves two unlike faces.", "r²SCAN+rVV10": 715.3, "r²SCAN": 634.1, "PBEsol": 595.3, "LDA": 674.2, "one-shot HSE06": 586.5, "HSE06": 584.7}, {"member": "ZrO2", "note": "Its cut leaves two unlike faces.", "r²SCAN+rVV10": 659.6, "r²SCAN": 583.8, "PBEsol": 553.2, "LDA": 633.2, "one-shot HSE06": 549.6, "HSE06": 549.3}, {"member": "Hf0.5Zr0.5O2", "note": "Its cut leaves two unlike faces.", "r²SCAN+rVV10": 681.7, "r²SCAN": 603.3, "PBEsol": 569.9, "LDA": 649.1, "one-shot HSE06": 563.3, "HSE06": 562.0}], "agreement": {"margin": 3.0, "all methods": {"on_each_member's_sign": {"agree": 3, "disagree": 0}, "on_each_pair's_order": {"agree": 3, "disagree": 0}}, "r²SCAN against r²SCAN+rVV10": {"on_each_member's_sign": {"agree": 3, "disagree": 0}, "on_each_pair's_order": {"agree": 3, "disagree": 0}, "mean_difference": -78.5, "mean_absolute_difference_as_percent_of_the_mean_size": 11.4, "mean_absolute_difference_in_changes_between_members_as_percent_of_their_mean_size": 9.7}, "PBEsol against r²SCAN+rVV10": {"on_each_member's_sign": {"agree": 3, "disagree": 0}, "on_each_pair's_order": {"agree": 3, "disagree": 0}, "mean_difference": -113.0, "mean_absolute_difference_as_percent_of_the_mean_size": 16.4, "mean_absolute_difference_in_changes_between_members_as_percent_of_their_mean_size": 24.4}, "LDA against r²SCAN+rVV10": {"on_each_member's_sign": {"agree": 3, "disagree": 0}, "on_each_pair's_order": {"agree": 3, "disagree": 0}, "mean_difference": -33.4, "mean_absolute_difference_as_percent_of_the_mean_size": 4.9, "mean_absolute_difference_in_changes_between_members_as_percent_of_their_mean_size": 26.4}, "one-shot HSE06 against r²SCAN+rVV10": {"on_each_member's_sign": {"agree": 3, "disagree": 0}, "on_each_pair's_order": {"agree": 3, "disagree": 0}, "mean_difference": -119.0, "mean_absolute_difference_as_percent_of_the_mean_size": 17.4, "mean_absolute_difference_in_changes_between_members_as_percent_of_their_mean_size": 33.8}, "HSE06 against r²SCAN+rVV10": {"on_each_member's_sign": {"agree": 3, "disagree": 0}, "on_each_pair's_order": {"agree": 3, "disagree": 0}, "mean_difference": -120.0, "mean_absolute_difference_as_percent_of_the_mean_size": 17.5, "mean_absolute_difference_in_changes_between_members_as_percent_of_their_mean_size": 36.4}}}, {"quantity": "the film's gap, in eV", "methods_and_checks": ["Single points, in VASP unless another code is named, on r²SCAN+rVV10 structures that the learned potential PET-MAD searched, at 0 K with static nuclei. One-shot HSE06 is HSE06's energy and levels on r²SCAN+rVV10's orbitals, without self-consistency. The crystals' ionisation energies in HSE06, one-shot or self-consistent, against 9 from photoemission on oxides and GaN: 7% off on average (our mark is 10%), and 3 are too large in size; the changes between them are 71% off (mark 50%), and 24 of 27 go the right way. This missed our marks. A search with twice the effort, from another seed, found a lower form, by over 0.02 J/m², in 0 of 40 bare films that keep their phase. The largest gain was 0.00 J/m², or 0% of their mean surface energy. The records give the forms so found, but a film with no such start may have missed as much. One-shot gaps are wider than self-consistent ones by 10% in TiO2, 32% in CeO2, and within 5% of them in our other compounds that had both."], "members": [{"member": "HfO2", "note": "Its cut leaves two unlike faces.", "r²SCAN+rVV10": 4.13, "one-shot HSE06": 5.17, "HSE06": 5.02}, {"member": "ZrO2", "note": "Its cut leaves two unlike faces.", "r²SCAN+rVV10": 3.93, "one-shot HSE06": 5.13, "HSE06": 5.02}, {"member": "Hf0.5Zr0.5O2", "note": "Its cut leaves two unlike faces.", "r²SCAN+rVV10": 3.95, "one-shot HSE06": 5.14, "HSE06": 5.03}], "agreement": {"margin": 0.05, "all methods": {"on_each_member's_sign": {"agree": 3, "disagree": 0}, "on_each_pair's_order": {"agree": 0, "disagree": 0, "too_close_to_tell": 3}}, "one-shot HSE06 against r²SCAN+rVV10": {"on_each_member's_sign": {"agree": 3, "disagree": 0}, "on_each_pair's_order": {"agree": 0, "disagree": 0, "too_close_to_tell": 3}, "mean_difference": 1.14, "mean_absolute_difference_as_percent_of_the_mean_size": 28.6, "mean_absolute_difference_in_changes_between_members_as_percent_of_their_mean_size": 80.0}, "HSE06 against r²SCAN+rVV10": {"on_each_member's_sign": {"agree": 3, "disagree": 0}, "on_each_pair's_order": {"agree": 0, "disagree": 0, "too_close_to_tell": 3}, "mean_difference": 1.02, "mean_absolute_difference_as_percent_of_the_mean_size": 25.5, "mean_absolute_difference_in_changes_between_members_as_percent_of_their_mean_size": 100.0}}}, {"quantity": "the crystal's ionisation energy through the film's faces, as their mean, in eV", "methods_and_checks": ["Single points, in VASP unless another code is named, on r²SCAN+rVV10 structures that the learned potential PET-MAD searched, at 0 K with static nuclei. One-shot HSE06 is HSE06's energy and levels on r²SCAN+rVV10's orbitals, without self-consistency. The crystals' ionisation energies in HSE06, one-shot or self-consistent, against 9 from photoemission on oxides and GaN: 7% off on average (our mark is 10%), and 3 are too large in size; the changes between them are 71% off (mark 50%), and 24 of 27 go the right way. This missed our marks. A search with twice the effort, from another seed, found a lower form, by over 0.02 J/m², in 0 of 40 bare films that keep their phase. The largest gain was 0.00 J/m², or 0% of their mean surface energy. The records give the forms so found, but a film with no such start may have missed as much. One-shot gaps are wider than self-consistent ones by 10% in TiO2, 32% in CeO2, and within 5% of them in our other compounds that had both."], "members": [{"member": "HfO2", "note": "Its cut leaves two unlike faces.", "r²SCAN+rVV10": 6.61, "one-shot HSE06": 7.35, "HSE06": 7.29}, {"member": "ZrO2", "note": "Its cut leaves two unlike faces.", "r²SCAN+rVV10": 6.49, "one-shot HSE06": 7.21, "HSE06": 7.14}, {"member": "Hf0.5Zr0.5O2", "note": "Its cut leaves two unlike faces.", "r²SCAN+rVV10": 6.53, "one-shot HSE06": 7.26, "HSE06": 7.19}], "agreement": {"margin": 0.05, "all methods": {"on_each_member's_sign": {"agree": 3, "disagree": 0}, "on_each_pair's_order": {"agree": 2, "disagree": 0, "too_close_to_tell": 1}}, "one-shot HSE06 against r²SCAN+rVV10": {"on_each_member's_sign": {"agree": 3, "disagree": 0}, "on_each_pair's_order": {"agree": 2, "disagree": 0, "too_close_to_tell": 1}, "mean_difference": 0.73, "mean_absolute_difference_as_percent_of_the_mean_size": 11.2, "mean_absolute_difference_in_changes_between_members_as_percent_of_their_mean_size": 16.7}, "HSE06 against r²SCAN+rVV10": {"on_each_member's_sign": {"agree": 3, "disagree": 0}, "on_each_pair's_order": {"agree": 2, "disagree": 0, "too_close_to_tell": 1}, "mean_difference": 0.663, "mean_absolute_difference_as_percent_of_the_mean_size": 10.1, "mean_absolute_difference_in_changes_between_members_as_percent_of_their_mean_size": 25.0}}}, {"quantity": "the mean surface stress, in N/m", "methods_and_checks": ["Single points, in VASP unless another code is named, on r²SCAN+rVV10 structures that the learned potential PET-MAD searched, at 0 K with static nuclei. One-shot HSE06 is HSE06's energy and levels on r²SCAN+rVV10's orbitals, without self-consistency. It hasn't been checked against measurements. A search with twice the effort, from another seed, found a lower form, by over 0.02 J/m², in 0 of 40 bare films that keep their phase. The largest gain was 0.00 J/m², or 0% of their mean surface energy. The records give the forms so found, but a film with no such start may have missed as much."], "members": [{"member": "HfO2", "note": "Its cut leaves two unlike faces.", "r²SCAN+rVV10": 1.71}, {"member": "ZrO2", "note": "Its cut leaves two unlike faces.", "r²SCAN+rVV10": 1.62}, {"member": "Hf0.5Zr0.5O2", "note": "Its cut leaves two unlike faces.", "r²SCAN+rVV10": 1.66}]}]}